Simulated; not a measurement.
{"formula": "C6H4ClCu2N5", "space_group": "Cc", "property": "band gap under pressure", "method": {"name": "r²SCAN+rVV10, from cells of slightly less and more volume with the shape and atoms relaxed, at 0 K", "program": "dft", "known_error": "In our tests of r²SCAN on nine mostly stiff crystals without moments, the gap's dE/d ln V was on average 1.0 eV from the measured one and its dE/dP 7 meV per GPa, though a soft crystal's error per GPa can be many times that."}, "notes": ["The remaining notes are on the crystal's structure and ground state.", "r²SCAN binds monovalent Cu in halides too weakly against divalent Cu and the metal, by 0.3 to 0.5 eV for each Cu atom in our tests against measurement. So it makes the real CuCl, CuBr and CuI unstable, and halides with less Cu too stable.", "r²SCAN+rVV10 puts Cu's and Ag's filled d levels too high, so such a compound's gap is typically 0.6 to 1.1 eV too narrow, and can close."], "caution": "Some of these results are doubtful; see the notes after them.", "values": {"gap_slope_with_pressure_meV_per_GPa": -19.6, "gap_slope_with_log_volume_eV": 0.52, "least_direct_gap_slope_with_log_volume_eV": 0.42, "hydrostatic_bulk_modulus_GPa": 26.6}, "structure": {"cell": {"a": 19.553, "b": 3.513, "c": 11.466, "beta": 102.85}, "sites": [["Cu", "4a", 0, -0.0065, 0], ["Cu", "4a", 0.0946, 0.1666, 0.3139], ["C", "4a", 0.2098, 0.0634, 0.2103], ["C", "4a", 0.2408, 0.3329, 0.3982], ["C", "4a", 0.277, 0.1069, 0.1939], ["C", "4a", 0.3099, 0.378, 0.3897], ["C", "4a", 0.3285, 0.2734, 0.2835], ["C", "4a", 0.3961, 0.3547, 0.2563], ["N", "4a", 0.1907, 0.1827, 0.3103], ["N", "4a", 0.4033, 0.3359, 0.143], ["N", "4a", 0.4555, 0.4804, 0.3289], ["N", "4a", 0.4675, 0.4541, 0.1449], ["N", "4a", 0.4998, 0.4603, 0.7565], ["H", "4a", 0.169, 0.0656, 0.6423], ["H", "4a", 0.2231, 0.4288, 0.4765], ["H", "4a", 0.2898, 0.0153, 0.1112], ["H", "4a", 0.347, 0.5072, 0.4633], ["Cl", "4a", 0.0857, 0.5085, 0.5003]], "relaxed_in": "r²SCAN+rVV10", "starting_structure": "a measured one from the Crystallography Open Database"}, "ground_state": {"method": "r²SCAN+rVV10", "program": "dft", "energy_above_hull_meV_per_atom": 270, "band_gap_eV": 1.3, "magnetic_order": "none"}, "notes_on_the_results": {"notes": ["With 2% less and more volume (steps of 0.02 in ln V), and the shape and atoms relaxed, the pressure changes by +0.57 and −0.49 GPa, which is a bulk modulus of 26.6 GPa. Each 1% of volume changes a by 0.02%, b by 0.79% and c by 0.16%, and the angles too.", "The r²SCAN+rVV10 gap changes by −12 meV when squeezed and by +9 meV when stretched, so dE/d ln V is 0.52 eV and dE/dP is −19.6 meV per GPa.", "The least direct gap changes by −10 meV when squeezed and by +7 meV when stretched, so its dE/d ln V is 0.42 eV and its dE/dP is −15.7 meV per GPa.", "A slope of under 1 eV in the volume is within the method's error, so even its sign is unsure.", "The remaining notes are on the crystal's structure and ground state.", "Its volume ends 6% smaller than in the measured structure from which it began."]}, "run_times": {"this_property": ["r²SCAN+rVV10 relaxation in a fixed cell, 9 runs (36 atoms, 144 k-points): from 40 s (3 steps) to 1.8 min (8 steps) on 16 vCPUs, summing to 10 min.", "r²SCAN+rVV10 single point with band energies, 3 runs (36 atoms, 40 k-points, bands at 35 k-points): 9 to 19 s each on 16 vCPUs (AMD EPYC), summing to 44 s.", "Together these used 3.0 vCPU-hours."]}}